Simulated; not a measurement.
{"formula": "Sr2ScSbO6", "space_group": "P2_1/c", "property": "point defect", "of": {"defect": "Zr on Sc's site"}, "method": {"name": "DD-RSH-CAM supercell at one k-point, with the atoms held where r²SCAN left them after a search in PBEsol, and corrected for its size", "program": "Our DFT code for the hybrid's energies, with VASP 6.6.1 for the search and the defect's orbitals, our DFT code for the band gap and the permittivities, and pydefect 0.10.1 for the correction", "known_error": "Seventeen donors' levels were 0.19 eV from measured ones on average, but the six deeper than 0.1 eV were 0.4 off and the worst 1.7. Those checks against measurement, and any on this hybrid's levels in the notes, took its energies from VASP, and weren't repeated with our DFT code's, which are used here."}, "notes": ["Charges from +1 to −1 were calculated, in a supercell of 80 atoms whose images lie 11.4 Å apart. There, at one mean-value k-point, away from Γ, VASP relaxed eleven defect structures with PBEsol, and then, with r²SCAN, the best at each charge that the defect held. A relaxation stops, often at its first step in the second functional, once it is predicted to gain under 4 meV more in the first or 8 meV in the second, and that gain is counted. One that runs out of steps may have up to 50 meV left. The size correction (after Kumagai and Oba) uses a static permittivity of 18 to 21 by axis.", "Where Zr has a partly filled d or f shell, its levels are less sure, since its structures and spins come from semilocal functionals, and a hybrid too can misplace such a shell.", "Each charge's spin was chosen at a k-point that splits degenerate levels, and in PBEsol unless another came close there, so a higher one may be the true one. Only the nearest neighbours are listed, so longer bonds may be left out.", "In our tests on nine oxides of Zn, Cd or main-group metals, DD-RSH-CAM's gap was always wider than the measured one, by 0.7 eV on average. So this gap may be too wide, and levels may lie nearer one edge or both than is given.", "The remaining notes are on the crystal's structure and ground state.", "The gap in r²SCAN is typically 20 to 30% too narrow, by our tests."], "caution": "Some of these results are doubtful; see the notes after them.", "values": {"host_band_gap_eV": 7.33, "stable_charges": [1, -1], "transition_levels": [{"charges": "+1/-1", "above_valence_band_eV": 5.97, "below_conduction_band_eV": 1.36}]}, "structure": {"cell": {"a": 5.7, "b": 5.689, "c": 9.848, "beta": 125.3}, "sites": [["Sr", "4e", 0.254, 0.0167, 0.7503], ["Sc", "2a", 0, 0, 0], ["Sb", "2d", 0.5, 0, 0.5], ["O", "4e", 0.2001, 0.0074, 0.2568], ["O", "4e", 0.2641, 0.7212, 0.0296], ["O", "4e", 0.3098, 0.2333, 0.0297]], "relaxed_in": "r²SCAN", "starting_structure": "a calculated one from the Materials Project"}, "ground_state": {"method": "r²SCAN", "program": "our DFT code", "energy_above_hull_meV_per_atom": 0, "magnetic_order": "none"}, "notes_on_the_results": {"notes": ["VASP then ran DD-RSH-CAM on four of the defect's structures and on the perfect cell, with the atoms held. Those are the states that were stable in r²SCAN or might become so, with any other spin that lay lowest in PBEsol but that neither of the two could hold, and the hybrid hasn't tested any other charge. The valence-band top is the perfect cell's highest level, moved by r²SCAN's step from its k-point to the true top, and the gap of 7.3 eV is DD-RSH-CAM's by our DFT code. These values leave out spin–orbit coupling, which hardly changes the ground state's gap. DD-RSH-CAM's share of exact exchange falls from 100% at short range to 26% at long range, which is the inverse of the crystal's electronic permittivity, and is half way between at 0.3 Å. Our DFT code then ran each of VASP's DD-RSH-CAM supercells again, with its own PAW files, starting from VASP's spins, and sought no other spin. The hybrid's energies and forces, the potentials for its size corrections and the perfect cell's levels are all our DFT code's. VASP's runs give only the shapes and heights of the defect's orbitals, which decide whether a state counts, and the atoms' shares of the spin.", "As the Fermi level rises through the gap, the defect's charge goes from +1 to −1. (+1/−1) lies 5.97 eV above the valence-band top and 1.36 eV below the conduction-band bottom. It takes more than one electron at once (negative U), and there the charge 0 lies 0.47 eV higher.", "Counting from the valence-band top, the study from r²SCAN's energies, in HSE06's gap of 5.7 eV, has (+1/0) at 4.77 eV; (0/−1) at 4.89 eV. That puts (+1/0) 0.93 eV and (0/−1) 0.82 eV below HSE06's conduction-band bottom. That study's energy at a charge of 0 isn't plain r²SCAN's, whose self-interaction tends to spread a carrier. The trapped electron's energy is taken from its orbital, as calculated in the same structure without that carrier. Not all of that study's levels are settled.", "At a charge of +1, it has 6 O at 2.08 Å, where Sc had 6 O at 2.09 Å. At a charge of −1, it has 6 O at 1.93 to 2.11 Å, where Sc had 6 O at 2.09 Å.", "At a charge of −1, DD-RSH-CAM leaves a force of 1.3 eV/Å, net of any in the perfect cell, on an atom, so that state might gain up to some tenths of an eV by relaxing. With self-interaction taken out, the study in r²SCAN traps an electron 0.93 eV from the conduction-band bottom, at a charge of 0. Methods can differ by half an eV or more on such a carrier, even on one structure."]}, "run_times": {"this_property": ["Our DFT code, r²SCAN DFPT permittivity and Born charges with their ground state (20 atoms, 36 k-points, further k-points of its own for the field's response): 17 s on 16 vCPUs (AMD EPYC).", "Our DFT code, RPA@r²SCAN dielectric matrix at one q-point with its ground state (20 atoms, 2 k-points, 1,087 empty bands, 150 eV screening cutoff): 34 s on 16 vCPUs (Intel Xeon).", "Our DFT code, DD-RSH-CAM single point (20 atoms, 24 k-points): 85 s on 16 vCPUs (Intel Xeon).", "Our DFT code, DD-RSH-CAM's screened stand-in single point with band energies (20 atoms, 24 k-points, bands at 3 k-points): 2.2 min on 16 vCPUs (Intel Xeon).", "Our DFT code, r²SCAN single point (20 atoms, 36 k-points): 11 s on 4 vCPUs (Intel Xeon 6975P-C).", "Our DFT code, HSE06 single point with band energies (20 atoms, 24 k-points, bands at 3 k-points): 95 s on 16 vCPUs (Intel Xeon).", "Our DFT code, r²SCAN single point with band energies (20 atoms, 80 k-points, bands at 4 k-points): 30 s on 4 vCPUs (Intel Xeon).", "Our DFT code, r²SCAN DFPT Γ-point phonons, permittivity and Born charges with their ground state (20 atoms, 36 k-points, further k-points of its own for the field's response): 43 s on 16 vCPUs (AMD EPYC).", "pydefect, finite-size charge corrections, 18 runs: 2 to 3 s each on 4 vCPUs, summing to 38 s.", "Our DFT code, DD-RSH-CAM single point of a supercell, 5 runs (80 atoms, 1 k-point): from 3.7 min to 8.2 min (spin-polarised) on 4 vCPUs (Intel Xeon), summing to 31 min.", "Its runs, timed or not, include those on the perfect crystal, and the semilocal search for the defect's structures."]}}